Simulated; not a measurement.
{"material": "amorphous SiO₂/largely crystalline HfO₂ with an oxide layer of 75% Ge and 25% Zr", "family": "dipole layers between amorphous silica and largely crystalline hafnia", "design": {"dopant": "Zr", "codopant": "Ge", "share": 75}, "added_cations_1e14_per_cm2": {"Ge": 5.44, "Zr": 1.81}, "method": "Learned potentials made this structure. NEP89 quenched the two films, and PET-MAD relaxed them, and then, with every mass set to 25 u, melted the middle of the stack at 5000 K, held it at 3200 K for 4.5 ps, cooled it to 1400 K in 9 ps and then to 100 K, and relaxed it. r²SCAN at 500 eV (PAW, Γ point, dipole correction) then relaxed it for up to 12 steps, towards 0.12 eV/Å. Atoms tagged 0 stayed where the potentials put them, and those tagged 2 moved as one body. The undoped stacks' and crystalline oxides' values were calculated beforehand in the DFT code, with the same PAW files. A threshold shift is the vacuum step of a blank, which is the same stack with a layer of HfO₂, less this stack's.", "check_against_measurements": "This method missed its check: for six elements, differences between mean shifts were 0.32 V off, where 0.25 was allowed and predicting no change gives 0.44. That supports a large change's direction, and not its size. The other quantities are unchecked. No measured shift was compared for Ge. No measured shift was compared for Zr.", "limits": "There is no silicon channel, gate metal or fixed charge, and the layer was put at the interface by hand. The potentials have no explicit long-range electrostatics. PET-MAD's energies favour large dipoles more than r²SCAN's do, so it probably exaggerates differences between layers. The slab's free faces can set its gap. The melt's height is fixed by an assumed volume for each oxide, which the added thickness mostly repeats.", "note": "This is one small glass. Its step scatters from glass to glass by 0.6 to 1.2 V, depending on the layer, so only the mean of many is a prediction. A state's shares are as the DFT code divides it among the atoms, and another division would give other shares.", "zero_of_the_shifts": "The blank only adds HfO₂ to HfO₂, which should shift nothing, yet its vacuum step lies 0.26 ± 0.05 V from that of the stack with no layer, for an unknown cause. So the zero of these shifts is unsure by about that much, and those from the blank were mostly more negative than the measured ones. This layer's mean shift is negative from the blank and positive from the stack with no layer, so the calculation doesn't show which way it moves a threshold.", "threshold_shift_of_all_cells_V": {"mean": -0.076, "standard_error": 0.07, "cells": 124, "mean_from_the_stack_with_no_layer": 0.179}, "r2SCAN": {"vacuum_step_hafnia_less_silica_eV": -1.423, "slab_gap_eV": 4.025, "highest_filled_state_shares": {"Si": 0.0, "O": 0.95, "Hf": 0.05, "Ge": 0.0, "Zr": 0.0}, "lowest_empty_state_shares": {"Si": 0.02, "O": 0.52, "Hf": 0.19, "Ge": 0.16, "Zr": 0.1}, "threshold_shift_V": -0.085, "largest_force_left_eV_per_angstrom": 0.096, "dopants": {"Ge": {"effective_coordination_number": 4.27, "oxygen_bond_angstrom": 1.78, "share_of_its_oxygens_on_Si": 0.42, "share_of_its_oxygens_on_Hf": 0.54}, "Zr": {"effective_coordination_number": 4.57, "oxygen_bond_angstrom": 2.045, "share_of_its_oxygens_on_Si": 0.11, "share_of_its_oxygens_on_Hf": 0.78}}, "Si_O_Si_bridges": 42, "oxygens_on_one_Si": 12, "O_O_bonds": 0}, "structure_from_the_learned_potentials": {"cell_angstrom": [10.5, 10.5, 29.0], "elements": "Si O O O O O O Si O Si O O Si O Si Si O O O O O O O Si O Si Si Si O Si O O Si O Si O O O Si Si O O O O O O Si Si O O O O O O Si Si O O O O O Si Si O O O O Si O Si O Si O Hf Hf O Hf Hf Hf O O Hf Hf O O Hf Hf O Hf O O O O O O O Hf O Hf Hf O O O Hf O O O O O O Hf O O Hf O O O Hf O O O Hf O O O Hf O Hf O O O O O O O Hf Hf O Hf Hf O O O O Ge O O O O O Zr O O O Ge O Zr O O O O Ge O Ge Ge Ge O O", "tags": "000101010101000101100110101010011100000101101001111000110010110010111110122221212221221211212122211112212211221111111222222112211121212112212111111111111111111111111111", "positions_angstrom": [[4.192, 7.309, 6.181], [10.113, 2.678, 6.857], [5.676, 0.878, 5.059], [4.506, 4.825, 11.945], [7.445, 2.252, 6.564], [7.668, 7.757, 10.821], [2.158, 2.069, 6.335], [6.564, 8.958, 11.0], [2.629, 6.923, 5.953], [0.428, 3.575, 11.287], [1.363, 6.406, 8.281], [2.578, 5.772, 10.513], [7.486, 5.762, 8.515], [6.693, 7.176, 8.402], [5.198, 10.013, 5.878], [8.251, 0.35, 9.764], [8.448, 8.192, 6.314], [7.802, 5.299, 10.031], [9.433, 6.252, 12.123], [10.499, 6.681, 5.914], [5.989, 3.708, 5.191], [3.76, 3.35, 9.972], [0.517, 7.433, 10.524], [3.377, 1.341, 7.131], [1.063, 9.829, 17.299], [1.363, 6.176, 6.654], [1.123, 3.142, 13.995], [5.959, 2.256, 5.941], [6.621, 9.145, 12.631], [1.162, 3.162, 7.017], [6.44, 9.789, 6.899], [0.098, 9.302, 19.984], [1.147, 6.095, 9.839], [9.03, 0.57, 11.187], [8.837, 1.728, 7.161], [5.156, 6.067, 5.821], [8.263, 9.516, 8.717], [6.666, 4.734, 7.561], [5.213, 7.354, 9.019], [3.517, 1.105, 14.27], [4.788, 8.552, 5.275], [5.685, 4.279, 14.148], [4.913, 5.82, 9.546], [4.737, 2.256, 7.041], [5.603, 4.224, 18.105], [1.644, 3.34, 8.572], [6.424, 5.077, 5.967], [6.351, 2.745, 14.288], [0.01, 1.415, 19.762], [1.108, 4.106, 12.682], [7.447, 2.491, 13.183], [8.926, 6.031, 7.832], [8.643, 1.626, 8.769], [3.774, 10.405, 6.547], [5.501, 5.457, 13.004], [8.007, 6.247, 11.333], [4.245, 7.67, 7.778], [7.83, 5.786, 5.466], [5.202, 8.371, 10.288], [1.404, 4.589, 6.33], [4.229, 6.596, 20.093], [10.456, 7.54, 12.052], [8.938, 6.659, 6.321], [8.978, 0.225, 6.549], [10.359, 2.12, 13.896], [2.813, 1.052, 8.628], [0.27, 4.785, 10.217], [2.476, 2.408, 9.565], [1.449, 2.327, 10.818], [3.926, 4.909, 10.442], [6.757, 10.444, 10.359], [8.029, 9.513, 7.107], [3.938, 9.721, 17.631], [9.478, 1.381, 23.515], [4.23, 9.215, 22.414], [0.732, 7.776, 23.938], [5.979, 1.38, 23.515], [7.978, 2.252, 17.5], [9.478, 6.631, 23.513], [4.675, 9.254, 20.162], [2.48, 8.098, 22.121], [7.728, 9.218, 22.417], [2.48, 6.628, 23.51], [9.326, 3.817, 18.25], [0.726, 5.335, 23.88], [0.729, 3.964, 22.412], [9.496, 5.278, 19.759], [7.724, 5.337, 23.887], [4.187, 2.717, 18.758], [2.454, 1.698, 18.144], [7.73, 2.53, 23.941], [5.273, 7.225, 16.618], [5.98, 2.85, 22.125], [3.864, 5.263, 15.886], [7.73, 7.779, 23.941], [4.228, 7.776, 23.939], [7.728, 3.967, 22.415], [9.024, 6.839, 18.592], [7.674, 7.67, 17.287], [6.074, 0.169, 19.769], [7.972, 1.202, 19.232], [2.479, 2.848, 22.12], [4.227, 2.527, 23.939], [5.668, 0.056, 16.478], [7.724, 0.088, 23.889], [9.467, 0.128, 21.93], [9.853, 1.618, 17.014], [0.538, 6.797, 16.697], [0.732, 2.526, 23.939], [2.475, 0.124, 21.928], [2.429, 5.665, 19.796], [7.676, 4.489, 20.281], [0.66, 6.607, 19.871], [5.815, 5.026, 16.252], [2.548, 2.313, 13.908], [4.982, 6.774, 13.753], [7.504, 5.996, 16.252], [0.73, 9.214, 22.413], [9.478, 8.102, 22.126], [5.974, 0.127, 21.929], [0.726, 0.085, 23.882], [4.229, 3.965, 22.412], [2.476, 5.373, 21.928], [1.142, 4.018, 15.364], [6.345, 9.336, 17.936], [5.979, 6.628, 23.514], [5.973, 5.376, 21.927], [4.554, 7.979, 18.628], [2.273, 4.349, 18.159], [0.704, 4.084, 20.192], [4.23, 0.085, 23.885], [6.809, 3.097, 15.854], [5.98, 8.101, 22.126], [4.662, 1.553, 20.154], [9.467, 5.377, 21.928], [5.869, 5.341, 19.867], [0.368, 7.99, 18.322], [9.479, 2.852, 22.126], [2.479, 1.378, 23.512], [9.586, 10.322, 15.929], [4.229, 5.334, 23.884], [6.951, 5.763, 12.44], [6.399, 6.918, 18.809], [2.616, 7.184, 18.274], [2.537, 0.158, 17.273], [9.525, 8.76, 12.516], [8.237, 8.682, 15.181], [7.815, 9.558, 20.346], [1.321, 7.7, 12.957], [3.072, 10.223, 13.508], [0.56, 2.721, 18.524], [9.232, 9.052, 17.456], [8.659, 0.348, 13.89], [5.129, 1.612, 14.253], [9.342, 0.076, 20.058], [5.711, 1.575, 17.887], [1.981, 5.508, 16.426], [0.605, 9.826, 14.743], [9.445, 3.057, 11.579], [5.31, 9.34, 14.978], [2.814, 7.928, 15.183], [4.566, 7.79, 15.1], [3.49, 0.847, 15.894], [9.022, 1.705, 12.667], [1.892, 8.956, 14.042], [8.146, 9.209, 13.502], [4.119, 4.135, 20.229], [7.601, 0.642, 16.298]]}, "structure_after_r2SCAN": {"cell_angstrom": [10.5, 10.5, 29.0], "elements": "Si O O O O O O Si O Si O O Si O Si Si O O O O O O O Si O Si Si Si O Si O O Si O Si O O O Si Si O O O O O O Si Si O O O O O O Si Si O O O O O Si Si O O O O Si O Si O Si O Hf Hf O Hf Hf Hf O O Hf Hf O O Hf Hf O Hf O O O O O O O Hf O Hf Hf O O O Hf O O O O O O Hf O O Hf O O O Hf O O O Hf O O O Hf O Hf O O O O O O O Hf Hf O Hf Hf O O O O Ge O O O O O Zr O O O Ge O Zr O O O O Ge O Ge Ge Ge O O", "tags": "000101010101000101100110101010011100000101101001111000110010110010111110122221212221221211212122211112212211221111111222222112211121212112212111111111111111111111111111", "positions_angstrom": [[4.192, 7.309, 6.181], [10.113, 2.678, 6.857], [5.676, 0.878, 5.059], [4.458, 4.724, 11.911], [7.445, 2.252, 6.564], [7.582, 7.695, 10.851], [2.158, 2.069, 6.335], [6.522, 8.948, 10.994], [2.629, 6.923, 5.953], [0.359, 3.502, 11.269], [1.363, 6.406, 8.281], [2.53, 5.718, 10.51], [7.486, 5.762, 8.515], [6.693, 7.176, 8.402], [5.198, 10.013, 5.878], [8.244, 0.338, 9.754], [8.448, 8.192, 6.314], [7.762, 5.261, 10.021], [9.358, 6.171, 12.12], [10.499, 6.681, 5.914], [5.989, 3.708, 5.191], [3.744, 3.325, 9.937], [0.429, 7.36, 10.493], [3.377, 1.341, 7.131], [0.869, 9.524, 17.333], [1.363, 6.176, 6.654], [1.082, 2.979, 13.93], [5.959, 2.256, 5.941], [6.544, 9.123, 12.62], [1.162, 3.162, 7.017], [6.44, 9.789, 6.899], [-0.113, 8.93, 20.0], [1.103, 6.036, 9.825], [9.045, 0.49, 11.165], [8.837, 1.728, 7.161], [5.156, 6.067, 5.821], [8.263, 9.516, 8.717], [6.666, 4.734, 7.561], [5.213, 7.354, 9.019], [3.421, 0.911, 14.229], [4.788, 8.552, 5.275], [5.608, 4.049, 14.1], [4.883, 5.83, 9.559], [4.737, 2.256, 7.041], [5.37, 3.929, 18.053], [1.644, 3.34, 8.572], [6.424, 5.077, 5.967], [6.264, 2.514, 14.262], [-0.21, 1.045, 19.72], [1.064, 4.002, 12.665], [7.378, 2.302, 13.165], [8.926, 6.031, 7.832], [8.643, 1.626, 8.769], [3.774, 10.405, 6.547], [5.457, 5.272, 13.001], [7.93, 6.178, 11.345], [4.245, 7.67, 7.778], [7.83, 5.786, 5.466], [5.165, 8.392, 10.263], [1.404, 4.589, 6.33], [3.988, 6.243, 20.049], [10.371, 7.456, 12.018], [8.938, 6.659, 6.321], [8.978, 0.225, 6.549], [10.364, 1.923, 13.794], [2.813, 1.052, 8.628], [0.222, 4.726, 10.206], [2.455, 2.387, 9.561], [1.396, 2.272, 10.782], [3.893, 4.88, 10.414], [6.749, 10.432, 10.351], [8.029, 9.513, 7.107], [3.749, 9.433, 17.597], [9.222, 0.998, 23.473], [3.974, 8.831, 22.372], [0.475, 7.392, 23.896], [5.723, 0.996, 23.473], [7.768, 1.948, 17.507], [9.222, 6.247, 23.472], [4.434, 8.907, 20.132], [2.224, 7.715, 22.079], [7.472, 8.834, 22.375], [2.224, 6.244, 23.469], [9.101, 3.484, 18.238], [0.47, 4.952, 23.838], [0.473, 3.581, 22.37], [9.26, 4.923, 19.732], [7.468, 4.954, 23.845], [3.98, 2.376, 18.708], [2.247, 1.393, 18.067], [7.474, 2.146, 23.899], [5.034, 6.942, 16.64], [5.723, 2.467, 22.083], [3.672, 5.0, 15.823], [7.474, 7.395, 23.899], [3.972, 7.392, 23.898], [7.472, 3.584, 22.373], [8.803, 6.507, 18.586], [7.47, 7.379, 17.336], [5.846, -0.185, 19.739], [7.754, 0.855, 19.22], [2.223, 2.464, 22.078], [3.971, 2.143, 23.897], [5.503, -0.214, 16.453], [7.468, -0.295, 23.847], [9.211, -0.255, 21.888], [9.666, 1.338, 16.998], [0.313, 6.527, 16.657], [0.476, 2.143, 23.897], [2.219, -0.26, 21.887], [2.193, 5.307, 19.772], [7.428, 4.139, 20.234], [0.432, 6.243, 19.832], [5.608, 4.754, 16.214], [2.519, 2.168, 13.861], [4.904, 6.541, 13.793], [7.267, 5.765, 16.226], [0.474, 8.831, 22.371], [9.222, 7.719, 22.084], [5.718, -0.256, 21.887], [0.47, -0.298, 23.84], [3.973, 3.582, 22.37], [2.22, 4.99, 21.886], [1.023, 3.787, 15.33], [6.131, 9.041, 17.921], [5.723, 6.244, 23.472], [5.717, 4.993, 21.886], [4.313, 7.651, 18.604], [2.014, 4.042, 18.118], [0.461, 3.722, 20.168], [3.974, -0.299, 23.843], [6.659, 2.829, 15.842], [5.724, 7.717, 22.084], [4.405, 1.185, 20.088], [9.211, 4.994, 21.886], [5.631, 5.007, 19.824], [0.166, 7.655, 18.308], [9.223, 2.468, 22.084], [2.223, 0.995, 23.47], [9.439, 10.03, 15.955], [3.973, 4.95, 23.842], [6.895, 5.636, 12.445], [6.175, 6.62, 18.829], [2.381, 6.85, 18.243], [2.348, -0.148, 17.195], [9.457, 8.687, 12.477], [8.165, 8.46, 15.118], [7.582, 9.183, 20.302], [1.231, 7.572, 12.919], [2.963, 10.047, 13.448], [0.352, 2.368, 18.496], [9.026, 8.765, 17.491], [8.604, 0.212, 13.906], [5.041, 1.377, 14.235], [9.12, -0.296, 20.02], [5.539, 1.301, 17.86], [1.798, 5.267, 16.42], [0.542, 9.68, 14.788], [9.378, 2.98, 11.581], [5.191, 9.059, 14.967], [2.663, 7.738, 15.157], [4.404, 7.539, 15.108], [3.332, 0.584, 15.845], [8.992, 1.58, 12.654], [1.785, 8.808, 14.016], [8.077, 9.091, 13.482], [3.886, 3.773, 20.186], [7.434, 0.334, 16.308]]}, "run_times": ["melt and quench of 2 cells with the learned potential PET-MAD, 64 runs (168 atoms): 2,061 to 5,232 s each on 4 vCPUs (AMD EPYC, Intel Xeon).", "r²SCAN relaxation, 128 runs (168 atoms): 105 to 713 s each on 16 vCPUs (AMD EPYC, Intel Xeon).", "HSE06 single point, 3 runs (168 atoms): 410 to 518 s each on 16 vCPUs (AMD EPYC)."]}